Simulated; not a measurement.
{"formula": "V2Ni6Pd", "space_group": "C2/m", "property": "orbital make-up of the electronic states", "method": {"name": "r²SCAN, with Löwdin's projections of the states", "program": "our DFT code", "known_error": "In our tests on 61 crystals, our DFT code and VASP agreed within 0.05 eV on a centre and 1 point on a share nine times in ten, but another choice of orbitals often changes a share by 10 to 60% of itself, and typically moves a centre by 0.1 eV, or by 0.3 for an early metal's d and 0.7 for a metal's p."}, "notes": ["Our DFT code projects the states on free atoms' orbitals, made orthogonal by Löwdin's method, and our own script averages over energy, so counts and shares are approximate.", "A shell's centre is the mean energy of the middle 80% of its filled states, over all its element's atoms, and its marks are the means around their 10% and 90% points. Its count includes its share of the bonds, so a formally empty shell has one too.", "Energies are from the Fermi level, and states are counted down to −12 eV, or −17 for V 3d. A shell may have gaps between its marks, so its centre is a mean and needn't be a level. Weight in a distant band can pull a mark far out, and the centre too.", "Densities of states are of both spins, and are converged to about 5%, except beside narrow peaks and in dips. Those at the Fermi level are averaged over about 0.1 eV, so beside a steep edge they take in its tail.", "The rest of the states lies in shells that aren't named, such as most elements' outer s, or in no orbital, as between the atoms. Most metals' empty p shells aren't projected on, so their neighbours' counts and shares take in part of that weight."], "values": {"filled_shells": {"V 3d": {"electrons_per_atom": 3.9, "centre_eV": -2.42, "lower_mark_eV": -4.8, "upper_mark_eV": -0.4}, "Ni 3d": {"electrons_per_atom": 8.8, "centre_eV": -2.04, "lower_mark_eV": -3.9, "upper_mark_eV": -0.6}, "Pd 4d": {"electrons_per_atom": 9.2, "centre_eV": -4.07, "lower_mark_eV": -5.4, "upper_mark_eV": -1.3}}, "states_at_the_fermi_level_per_eV_per_atom": 0.82, "mean_states_per_eV_per_atom_in_ranges_from_the_fermi_level": {"−1.5 to 0 eV": 1.73, "−0.3 to 0 eV": 1.15, "0 to 0.3 eV": 0.67, "0 to 1.5 eV": 1.06}, "shares_at_the_fermi_level_percent": {"Ni 3d": 56, "V 3d": 27, "Pd 4d": 4, "the rest": 13}, "states_at_the_fermi_level_per_eV_per_atom_of_its_element": {"V 3d": 1.0, "Ni 3d": 0.69, "Pd 4d": 0.28}}, "structure": {"cell": {"a": 8.071, "b": 3.518, "c": 7.609, "beta": 108.98}, "sites": [["V", "4i", 0.3199, 0, 0.7625], ["Ni", "4i", 0.0039, 0, 0.3382], ["Ni", "4i", 0.3334, 0, 0.1187], ["Ni", "4i", 0.3341, 0, 0.4462], ["Pd", "2a", 0, 0, 0]], "relaxed_in": "r²SCAN", "starting_structure": "a calculated one from the Alexandria database"}, "ground_state": {"method": "r²SCAN", "program": "our DFT code", "energy_above_hull_meV_per_atom": 46, "magnetic_order": "none"}, "notes_on_the_results": {"notes": ["Within 1.5 eV of the Fermi level the density of states, per eV and atom and averaged over about 0.1 eV, is highest (2.24) at −1.20 eV. Within 1.5 eV of the Fermi level it is lowest (0.50) at +0.40 eV."]}, "run_times": {"this_property": ["Our DFT code, r²SCAN single point with density of states (9 atoms, 12×12×12 k-mesh, 21×21×21 k-mesh for the density of states): 1.8 min on 16 vCPUs (AMD EPYC)."]}}